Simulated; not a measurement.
{"property": "binding energies and charge levels of a defect pair", "host": "bixbyite Y₂O₃", "formula": "Y2O3", "space_group": "Ia-3", "defect": "Ca on a site of Y next to N on a site of O", "symbol": "Ca_Y–N_O", "method": "The defects' values and the gaps are calculated by DFT, and not measured. The main ones are the hybrid HSE06's, with PBE0's and r²SCAN's beside them where those were obtained. The program is the DFT code, a plane-wave PAW code, at 420 eV, with one mean-value k-point in each supercell. In every functional the cell is held at r²SCAN's lattice, and the host's sites and the distances between them are r²SCAN's. At each charge r²SCAN relaxed many starts in the small cell (sites, bonds made or broken, spins and random moves), and the best of those in the main cell. HSE06 then relaxed the best few at the charges that might be stable, with further starts where a carrier might settle on one atom. PBE0, whose gap is wider, relaxed HSE06's lowest states again. Charged cells have Kumagai and Oba's correction (Phys. Rev. B 89, 195205), by our own code, with the static permittivity. Band edges are the perfect crystal's in the same functional, a hybrid's from a coarse mesh plus r²SCAN's change to a fine one, and they aren't shifted to the measured gap. As a check of the size, r²SCAN's lowest structures were relaxed again in the large cell. There is no spin–orbit coupling, dispersion term or vibrational energy. Each run's spin is collinear and fixed. Open shells with no net spin were tried only on dangling bonds in a covalent crystal, or where some moments had turned over by themselves. Holes on separate anions were mostly tried only with parallel spins, so their net spin is undecided.", "known_error": "Against 60 measured levels of pairs, most of them in Si and none a deep one in an oxide, this method's HSE06 missed by 0.09 eV on average and by at most 0.42, so close levels or spins may be in the wrong order, and 14 of the 60 came out metastable or at or beyond a band's edge. Against 18 measured binding energies HSE06 missed by 0.21 eV on average and by at most 0.74, nearly always binding too strongly. Other functionals' values weren't checked against measurements. Levels in wide-gap oxides and nitrides are probably less sure, since they move with the share of exact exchange. The large cell moved about 95% of r²SCAN's levels and bindings by 0.09 eV or less, though it tends to move a layered host's further. Searching 61 defects again, with three times the random moves, found a lower state in HSE06 for 5 of them, by 0.2 to 0.5 eV, and at 7 of 183 stable charges.", "definitions": "The two parts are nearest neighbours of their kinds of site, and an interstitial lies beside its partner or on an atom beside it. A binding energy is the separate parts' energy less the pair's, so it's positive where they attract. At a fixed charge the parts share it in the cheapest way that their counted states allow, which may leave a hole (h⁺) or an electron (e⁻) to the crystal. At a given Fermi level each has its own stable charge, and electrons come and go at that level. A neutral defect is the lowest of its neutral state and its charged ones with their carriers given to the crystal, at the band's edge or self-trapped. Each charge has the lowest sites, shape and spin that were found for it, so a level may join states on unlike sites. Levels are thermodynamic. Stable charges, structures and unlabelled values are HSE06's. A level at or just beyond an edge is of a localised state, and may lie inside the real gap, above all where HSE06's is too narrow. Another functional's values are for the same charges, from its own valence band, and may lie outside its own gap. They're left out where no such state was obtained in it, or its lowest isn't counted. A state isn't counted if a carrier has over 30% of its weight spread on the far half of the atoms, so shallow, hydrogen-like levels are missing, and such a donor or acceptor shows as charged across the gap. Nor is one in which the host breaks down at an extreme charge, by joining its anions with more holes than the parts bring or by further atoms leaving their sites, though most that have a milder charge's shape do count, as do most pairs with v_O at +2. Such states weren't searched in full. A state's energy is its cell's less the perfect cell's, with its electrons exchanged at the valence band's top and no reservoir for its atoms. Its nearest atoms are in Å from its middle. An atom's moment is the spin in its share of the cell, which can be a neighbour's dangling bond's. A small v is a vacancy.", "notes_with_values_in_HSE06_unless_they_name_another_method": ["Some of these results are doubtful; see the notes after them."], "band_gap_eV": {"HSE06": 5.66, "PBE0": 6.38, "r2SCAN": 4.68}, "binding_energies": {"at_fixed_charge": [{"reaction": "Ca_Y(+1) + N_O(+4) → Ca_Y–N_O(+5)", "doubt": "Undecided, since in HSE06 it would move by -0.8 eV with the rearranged states that aren't counted.", "binding_eV": {"HSE06": 1.27, "PBE0": 1.27}}, {"reaction": "Ca_Y(-1) + N_O(+4) → Ca_Y–N_O(+3)", "binding_eV": {"HSE06": 1.71, "PBE0": 1.72, "r2SCAN": 1.71, "r2SCAN_in_the_large_cell": 1.67}}, {"reaction": "Ca_Y(-1) + N_O(+3) → Ca_Y–N_O(+2)", "binding_eV": {"HSE06": 1.65, "PBE0": 1.67, "r2SCAN": 1.65, "r2SCAN_in_the_large_cell": 1.59}}, {"reaction": "Ca_Y(-1) + N_O(+2) → Ca_Y–N_O(+1)", "binding_eV": {"HSE06": 0.77, "PBE0": 0.79, "r2SCAN": 0.82, "r2SCAN_in_the_large_cell": 0.8}}, {"reaction": "Ca_Y(-1) + N_O(0) → Ca_Y–N_O(-1)", "binding_eV": {"HSE06": 0.03, "PBE0": 0.03, "r2SCAN": 0.01, "r2SCAN_in_the_large_cell": 0.01}}, {"reaction": "Ca_Y(-1) + N_O(-1) → Ca_Y–N_O(-2)", "binding_eV": {"HSE06": -0.58, "PBE0": -0.59, "r2SCAN": -0.57, "r2SCAN_in_the_large_cell": -0.57}}], "by_fermi_level_in_HSE06": [{"fermi_level": "the host's own trapped hole's", "reaction": "Ca_Y(+1) + N_O(+4) → Ca_Y–N_O(+5)", "doubt": "Undecided, since in HSE06 it would move by -0.8 eV with the rearranged states that aren't counted.", "binding_eV": {"HSE06": 1.27}}, {"fermi_level": "mid-gap", "reaction": "Ca_Y(-1) + N_O(-1) → Ca_Y–N_O(-1) + e⁻", "binding_eV": {"HSE06": -0.36}}, {"fermi_level": "the conduction band's bottom", "reaction": "Ca_Y(-1) + N_O(-1) → Ca_Y–N_O(-2)", "binding_eV": {"HSE06": -0.58}}], "between_neutral_defects_in_HSE06": {"binding_eV": {"HSE06": 1.33}, "with_their_carriers_in_the_crystal": []}, "further_apart_in_r2SCAN": {"charge": -2, "about": "Some pairings beyond nearest neighbours, on the nearest pair's kinds of site, each relaxed once at its spin, with no search. A negative energy means that it's bound more strongly.", "pairings": [{"sites_apart_Å": 4.19, "energy_above_the_nearest_pair_eV": {"r2SCAN": -0.35}}, {"sites_apart_Å": 4.33, "energy_above_the_nearest_pair_eV": {"r2SCAN": -0.31}}, {"sites_apart_Å": 4.72, "energy_above_the_nearest_pair_eV": {"r2SCAN": -0.32}}]}}, "stable_charges_in_HSE06": [5, 3, 2, 1, -1, -2], "charge_transition_levels": [{"transition": "(+5/+3)", "above_valence_band_eV": {"HSE06": 0.27, "PBE0": 0.64, "r2SCAN": -0.58, "r2SCAN_in_the_large_cell": -0.52}, "below_conduction_band_in_HSE06_eV": 5.39}, {"transition": "(+3/+2)", "above_valence_band_eV": {"HSE06": 1.41, "PBE0": 1.78, "r2SCAN": 0.49, "r2SCAN_in_the_large_cell": 0.54}, "below_conduction_band_in_HSE06_eV": 4.25}, {"transition": "(+2/+1)", "above_valence_band_eV": {"HSE06": 2.08, "PBE0": 2.46, "r2SCAN": 1.28, "r2SCAN_in_the_large_cell": 1.31}, "below_conduction_band_in_HSE06_eV": 3.58}, {"transition": "(+1/-1)", "above_valence_band_eV": {"HSE06": 2.15, "PBE0": 2.53, "r2SCAN": 1.31, "r2SCAN_in_the_large_cell": 1.33}, "below_conduction_band_in_HSE06_eV": 3.51}, {"transition": "(-1/-2)", "above_valence_band_eV": {"HSE06": 3.05, "PBE0": 3.45, "r2SCAN": 2.3, "r2SCAN_in_the_large_cell": 2.3}, "below_conduction_band_in_HSE06_eV": 2.61}], "levels_of_metastable_charges_between": [{"transition": "(+5/+4)", "above_valence_band_eV": {"HSE06": 0.33, "r2SCAN": -0.6}, "below_conduction_band_in_HSE06_eV": 5.33}, {"transition": "(+4/+3)", "above_valence_band_eV": {"HSE06": 0.21, "r2SCAN": -0.57}, "below_conduction_band_in_HSE06_eV": 5.45}, {"transition": "(+1/0)", "above_valence_band_eV": {"HSE06": 2.39, "r2SCAN": 1.53}, "below_conduction_band_in_HSE06_eV": 3.27}, {"transition": "(0/-1)", "above_valence_band_eV": {"HSE06": 1.91, "r2SCAN": 1.09}, "below_conduction_band_in_HSE06_eV": 3.75}], "parts_alone": {"Ca_Y": {"stable_charges_in_HSE06": [1, 0, -1], "charge_transition_levels": [{"transition": "(+1/0)", "above_valence_band_eV": {"HSE06": 0.37, "PBE0": 0.75}, "below_conduction_band_in_HSE06_eV": 5.28}, {"transition": "(0/-1)", "above_valence_band_eV": {"HSE06": 0.6, "PBE0": 0.98}, "below_conduction_band_in_HSE06_eV": 5.06}]}, "N_O": {"stable_charges_in_HSE06": [4, 2, 0, -1], "charge_transition_levels": [{"transition": "(+4/+2)", "above_valence_band_eV": {"HSE06": 1.28, "PBE0": 1.65, "r2SCAN": 0.44, "r2SCAN_in_the_large_cell": 0.49}, "below_conduction_band_in_HSE06_eV": 4.38}, {"transition": "(+2/0)", "above_valence_band_eV": {"HSE06": 1.78, "PBE0": 2.15, "r2SCAN": 0.91, "r2SCAN_in_the_large_cell": 0.94}, "below_conduction_band_in_HSE06_eV": 3.88}, {"transition": "(0/-1)", "above_valence_band_eV": {"HSE06": 2.44, "PBE0": 2.83, "r2SCAN": 1.71, "r2SCAN_in_the_large_cell": 1.71}, "below_conduction_band_in_HSE06_eV": 3.22}], "levels_of_metastable_charges_between": [{"transition": "(+4/+3)", "above_valence_band_eV": {"HSE06": 1.36, "PBE0": 1.73, "r2SCAN": 0.43, "r2SCAN_in_the_large_cell": 0.46}, "below_conduction_band_in_HSE06_eV": 4.3}, {"transition": "(+3/+2)", "above_valence_band_eV": {"HSE06": 1.2, "PBE0": 1.58, "r2SCAN": 0.45, "r2SCAN_in_the_large_cell": 0.52}, "below_conduction_band_in_HSE06_eV": 4.46}, {"transition": "(+2/+1)", "above_valence_band_eV": {"HSE06": 2.06, "PBE0": 2.45, "r2SCAN": 1.24, "r2SCAN_in_the_large_cell": 1.27}, "below_conduction_band_in_HSE06_eV": 3.6}, {"transition": "(+1/0)", "above_valence_band_eV": {"HSE06": 1.49, "PBE0": 1.86, "r2SCAN": 0.58, "r2SCAN_in_the_large_cell": 0.61}, "below_conduction_band_in_HSE06_eV": 4.17}]}}, "states": [{"method": "HSE06", "charge": 5, "stable_for_fermi_levels_eV": [0.0, 0.27], "net_spin_μB": 1, "structure": "One O lies between the sites, with 1 N at 1.31 Å, 4 O at 2.22 to 2.83 Å and 3 Y at 2.33 to 2.69 Å. One Ca lies 0.37 Å from a 6-fold site of Y, with 5 O at 2.13 to 2.38 Å and 1 N at 2.77 Å. One N lies between the sites, with 3 O at 1.31 to 1.32 Å, 1 Ca at 2.77 Å and 5 Y at 2.85 to 3.09 Å. A 4-fold site of O is empty, 1.04 Å from the O, 4.85 Å from the Ca and 2.30 Å from the N. A 4-fold site of O is empty, 4.03 Å from the O, 2.44 Å from the Ca and 3.72 Å from the N. The two empty sites are 4.87 Å apart. Its largest moments, in μB, are 0.48 on N, 0.16 on O, 0.14 on O and 0.14 on O.", "energy_eV": {"HSE06": 2217.13}, "of_which_Kumagai_Oba_correction_eV": 2.737, "nearest_atoms": ["O 1.44 -0.24 -0.20", "Ca -1.98 0.96 0.98", "N 0.73 0.57 0.55", "O 0.09 -0.01 1.54", "O 0.07 1.51 -0.09", "O -2.63 2.25 2.54", "O -2.94 2.22 -0.54", "O -2.90 -0.74 2.02", "Y 1.40 0.98 -2.19", "Y 1.37 -2.13 1.22", "Y -1.21 -2.31 -1.97", "Y 3.66 0.88 0.84", "Y -4.13 -1.94 0.57", "Y -4.20 0.96 -1.97", "Y 4.15 -1.63 -2.04", "O -2.56 -3.19 -0.38", "O 5.02 -0.33 -0.44", "O -5.24 -0.25 -0.37", "O 2.76 -0.63 2.28", "O 2.74 2.17 -0.83", "O 2.36 2.30 2.08", "O 2.71 -0.30 -3.28", "O 0.37 -3.03 -0.50", "O -0.25 -0.50 -2.82", "Y 1.40 0.83 3.55", "Y 1.39 3.59 0.50"], "next_state_found": {"method": "HSE06", "higher_by_eV": {"HSE06": 0.55}, "net_spin_μB": 1, "structure": "One Ca lies 0.47 Å from a 6-fold site of Y, with 5 O at 2.16 to 2.56 Å and 1 N at 2.70 Å. One N lies between the sites, with 3 O at 1.30 to 1.32 Å, 1 Ca at 2.70 Å and 2 Y at 2.70 to 2.86 Å. A 4-fold site of O is empty, 2.49 Å from the Ca and 2.96 Å from the N. Those two atoms are 2.70 Å apart. Of the host's other atoms, these have drawn apart: Y–O from 2.33 to 3.16 Å and O–Y from 2.27 to 3.44 Å. Its largest moments, in μB, are 0.49 on N, 0.16 on O, 0.15 on O and 0.14 on O."}}, {"method": "HSE06", "charge": 4, "stable_for_fermi_levels_eV": null, "net_spin_μB": 0, "structure": "One Ca lies 0.41 Å from a 6-fold site of Y, with 5 O at 2.19 to 2.57 Å and 1 N at 2.77 Å. One N lies between the sites, with 2 O at 1.24 to 1.25 Å, 1 Ca at 2.77 Å and 3 Y at 2.82 to 3.12 Å. A 4-fold site of O is empty, 2.57 Å from the Ca and 2.24 Å from the N. Those two atoms are 2.77 Å apart. Of the host's other atoms, these have drawn apart: Y–O from 2.33 to 3.08 Å.", "energy_eV": {"HSE06": 2217.457}, "of_which_Kumagai_Oba_correction_eV": 1.736}, {"method": "HSE06", "charge": 3, "stable_for_fermi_levels_eV": [0.27, 1.41], "net_spin_μB": 1, "structure": "One Ca lies on a 6-fold site of Y, with 5 O at 2.21 to 2.49 Å and 1 N at 2.66 Å. One N lies between the sites, with 2 O at 1.34 to 1.36 Å, 1 Ca at 2.66 Å and 3 Y at 2.68 to 3.01 Å. A 4-fold site of O is empty, 2.49 Å from the Ca and 2.19 Å from the N. Those two atoms are 2.66 Å apart. Its largest moments, in μB, are 0.64 on N, 0.17 on O and 0.15 on O.", "energy_eV": {"HSE06": 2217.667}, "of_which_Kumagai_Oba_correction_eV": 0.941, "nearest_atoms": ["Ca -1.38 0.12 -0.71", "N 1.16 0.74 -0.22", "O 0.68 1.38 -1.30", "O 2.28 1.39 0.21", "O -2.54 1.32 -2.15", "O -2.55 -1.29 0.56", "O -2.24 1.67 0.79", "O -0.03 -1.34 -1.96", "Y 1.93 0.15 2.28", "Y 1.57 -2.20 -0.70", "Y -1.35 -2.68 1.84", "O 0.28 -3.54 0.55", "O 2.94 -1.29 0.84", "Y 1.50 3.47 -0.58", "O 0.21 1.11 3.17", "O 2.84 -0.91 -2.10", "Y 4.25 0.07 -0.63", "Y 1.21 0.06 -3.33"], "next_state_found": {"method": "HSE06", "higher_by_eV": {"HSE06": 0.35}, "net_spin_μB": 1, "structure": "One O lies between the sites, with 1 N at 1.31 Å, 3 O at 2.20 to 2.85 Å, 1 Ca at 2.33 Å and 2 Y at 2.37 to 2.67 Å. One Ca lies 0.37 Å from a 6-fold site of Y, with 5 O at 2.20 to 2.36 Å and 1 N at 2.89 Å. One N lies between the sites, with 2 O at 1.31 to 1.38 Å, 3 Y at 2.45 to 3.10 Å and 1 Ca at 2.89 Å. A 4-fold site of O is empty, 1.24 Å from the O, 2.53 Å from the Ca and 2.53 Å from the N. A 4-fold site of O is empty, 2.41 Å from the O, 2.52 Å from the Ca and 1.58 Å from the N. The two empty sites are 3.51 Å apart. Its largest moments, in μB, are 0.59 on N, 0.23 on O and 0.12 on O."}}, {"method": "HSE06", "charge": 2, "stable_for_fermi_levels_eV": [1.41, 2.08], "net_spin_μB": 2, "structure": "One N lies between the sites, with 1 O at 1.25 Å, 1 Ca at 2.45 Å and 2 Y at 2.67 to 2.71 Å. One Ca lies 0.40 Å from a 6-fold site of Y, with 5 O at 2.22 to 2.39 Å and 1 N at 2.45 Å. A 4-fold site of O is empty, 1.10 Å from the N and 2.55 Å from the Ca. Those two atoms are 2.45 Å apart. Of the host's other atoms, these have drawn apart: Y–O from 2.33 to 3.35 Å. Its largest moments, in μB, are 1.30 on N and 0.55 on O.", "energy_eV": {"HSE06": 2219.078}, "of_which_Kumagai_Oba_correction_eV": 0.408, "nearest_atoms": ["N 0.92 0.12 -0.12", "Ca -1.47 0.46 -0.52", "O 0.81 0.95 -1.05", "O -2.31 2.03 -1.85", "O -2.30 -1.11 0.81", "O -1.97 -0.96 -2.21", "O -1.97 1.88 1.18", "Y 2.06 0.54 2.26", "Y 2.07 -2.33 -0.25", "Y -0.83 -1.93 2.23", "O 0.48 -3.30 1.04", "O 0.87 -1.02 3.40", "O 3.34 -0.93 1.07", "O 3.02 -1.05 -1.83", "O 3.03 1.98 0.80"], "next_state_found": {"method": "HSE06", "higher_by_eV": {"HSE06": 0.72}, "net_spin_μB": 0, "structure": "One Ca lies on a 6-fold site of Y, with 5 O at 2.24 to 2.39 Å and 1 N at 2.69 Å. One N lies between the sites, with 2 O at 1.45 to 1.49 Å, 5 Y at 2.60 to 3.00 Å and 1 Ca at 2.69 Å. A 4-fold site of O is empty, 2.41 Å from the Ca and 2.19 Å from the N. Those two atoms are 2.69 Å apart."}}, {"method": "HSE06", "charge": 1, "stable_for_fermi_levels_eV": [2.08, 2.15], "net_spin_μB": 1, "structure": "One N lies between the sites, with 1 O at 1.38 Å, 1 Ca at 2.36 Å and 2 Y at 2.46 to 2.62 Å. One Ca lies on a 6-fold site of Y, with 5 O at 2.27 to 2.33 Å and 1 N at 2.36 Å. A 4-fold site of O is empty, 1.06 Å from the N and 2.44 Å from the Ca. Those two atoms are 2.36 Å apart. Of the host's other atoms, these have drawn apart: Y–O from 2.33 to 3.29 Å. Its largest moments, in μB, are 0.70 on N and 0.21 on O.", "energy_eV": {"HSE06": 2221.159}, "of_which_Kumagai_Oba_correction_eV": 0.08, "nearest_atoms": ["N 0.89 0.15 -0.04", "Ca -1.39 0.43 -0.57", "O 0.79 1.05 -1.08", "O -2.38 -1.10 0.78", "O -2.37 2.02 -1.87", "O -2.05 -0.97 -2.26", "O -2.03 1.88 1.14", "Y 1.95 -2.23 -0.27", "Y 1.97 0.55 2.13", "Y -0.89 -1.91 2.18", "O 0.40 -3.32 1.02", "O 0.82 -1.01 3.35", "O 3.34 -0.92 1.06", "O 3.05 2.03 0.76", "O 2.99 -1.06 -1.84"], "next_state_found": {"method": "HSE06", "higher_by_eV": {"HSE06": 0.06}, "net_spin_μB": 1, "structure": "One Ca lies on a 6-fold site of Y, with 5 O at 2.20 to 2.36 Å. One N lies 0.98 Å from a 4-fold site of O, with 1 O at 1.37 Å and 3 Y at 2.29 to 2.61 Å. Those two atoms are 3.42 Å apart. Of the host's other atoms, these have drawn apart: Y–O from 2.33 to 3.31 Å. Its largest moments, in μB, are 0.70 on N and 0.23 on O."}}, {"method": "HSE06", "charge": 0, "stable_for_fermi_levels_eV": null, "net_spin_μB": 0, "structure": "One Ca lies on a 6-fold site of Y, with 5 O at 2.22 to 2.37 Å. One N lies 0.92 Å from a 4-fold site of O, with 1 O at 1.56 Å and 3 Y at 2.22 to 2.44 Å. Those two atoms are 3.35 Å apart. Of the host's other atoms, these have drawn apart: Y–O from 2.33 to 3.18 Å.", "energy_eV": {"HSE06": 2223.549}, "of_which_Kumagai_Oba_correction_eV": 0}, {"method": "HSE06", "charge": -1, "stable_for_fermi_levels_eV": [2.15, 3.05], "net_spin_μB": 1, "structure": "One Ca lies on a 6-fold site of Y, with 5 O at 2.29 to 2.41 Å and 1 N at 2.51 Å. One N lies on a 4-fold site of O, with 3 Y at 2.27 to 2.34 Å and 1 Ca at 2.51 Å. Those two atoms are 2.51 Å apart. Its largest moments, in μB, are 0.87 on N.", "energy_eV": {"HSE06": 2225.455}, "of_which_Kumagai_Oba_correction_eV": 0.158, "nearest_atoms": ["Ca 0.68 -0.82 0.67", "N -0.68 0.82 -0.67", "Y -1.67 1.86 1.09", "O 2.30 -1.89 1.87", "Y 1.04 1.51 -2.03", "O 2.30 0.28 -0.56", "Y -1.64 -0.84 -2.01", "O -0.22 -2.23 -1.01", "O -0.23 0.62 2.34", "O -0.65 -2.35 1.98", "O -0.27 0.24 -3.53", "O -2.72 3.02 -0.59"], "next_state_found": {"method": "HSE06", "higher_by_eV": {"HSE06": 0.2}, "net_spin_μB": 1, "structure": "One N lies on a 4-fold site of O, with 3 Y at 2.29 to 2.35 Å, 1 Ca at 2.34 Å and 3 O at 2.91 to 2.95 Å. One Ca lies on a 6-fold site of Y, with 5 O at 2.33 to 2.42 Å and 1 N at 2.34 Å. Those two atoms are 2.34 Å apart. Its largest moments, in μB, are 0.86 on N."}}, {"method": "HSE06", "charge": -2, "stable_for_fermi_levels_eV": [3.05, 5.66], "net_spin_μB": 0, "structure": "One Ca lies on a 6-fold site of Y, with 1 N at 2.34 Å and 5 O at 2.39 to 2.43 Å. One N lies on a 4-fold site of O, with 3 Y at 2.16 to 2.24 Å and 1 Ca at 2.34 Å. Those two atoms are 2.34 Å apart.", "energy_eV": {"HSE06": 2228.503}, "of_which_Kumagai_Oba_correction_eV": 0.559, "nearest_atoms": ["Ca -0.77 -0.70 0.55", "N 0.77 0.70 -0.55", "Y 1.83 2.25 0.53", "Y 1.50 -0.70 -2.04", "Y -0.74 1.88 -1.70", "O -2.26 0.39 -0.98", "O 0.63 -1.84 2.13", "O 0.32 -2.32 -0.86", "O -1.93 0.83 2.00", "O -2.35 -2.15 1.69", "O 0.22 0.78 -3.44", "O 0.58 3.64 -0.91", "O 3.07 0.68 1.66"], "next_state_found": {"method": "HSE06", "higher_by_eV": {"HSE06": 0.05}, "net_spin_μB": 0, "structure": "One Ca lies on a 6-fold site of Y, with 5 O at 2.32 to 2.46 Å and 1 N at 2.41 Å. One N lies on a 4-fold site of O, with 3 Y at 2.17 to 2.20 Å and 1 Ca at 2.41 Å. Those two atoms are 2.41 Å apart."}}, {"method": "HSE06", "charge": -3, "stable_for_fermi_levels_eV": null, "net_spin_μB": 1, "structure": "One Ca lies on a 6-fold site of Y, with 1 N at 2.33 Å and 5 O at 2.39 to 2.46 Å. One N lies on a 4-fold site of O, with 3 Y at 2.16 to 2.22 Å and 1 Ca at 2.33 Å. Those two atoms are 2.33 Å apart. Its largest moments, in μB, are 0.16 on Y.", "energy_eV": {"HSE06": 2234.703}, "of_which_Kumagai_Oba_correction_eV": 1.145}], "search": {"charges_tried": [-4, -3, -2, -1, 0, 1, 2, 3, 4, 5, 6, 7, 8], "r2SCAN_relaxations_in_the_small_cell": 732, "r2SCAN_relaxations_in_the_main_cell": 76, "HSE06_relaxations": 36}, "host_crystal": {"lattice": "relaxed in r²SCAN", "primitive_cell_Å": ["5.3046 5.3046 5.3046", "5.3046 -5.3046 -5.3046", "-5.3046 5.3046 -5.3046"], "atoms_Å": ["Y 0.0000 0.0000 0.0000", "Y 0.0000 5.3046 0.0000", "Y 0.0000 0.0000 -5.3046", "Y 5.3046 0.0000 0.0000", "Y -2.3069 5.3046 -2.6523", "Y 7.6115 0.0000 -2.6523", "Y 2.3069 0.0000 -2.6523", "Y 2.9977 5.3046 -2.6523", "Y 2.6523 2.9977 0.0000", "Y 2.6523 2.3069 -5.3046", "Y 7.9569 2.3069 0.0000", "Y -2.6523 2.9977 -5.3046", "Y 0.0000 2.6523 -7.6115", "Y 5.3046 2.6523 2.3069", "Y 5.3046 2.6523 -2.9977", "Y 0.0000 2.6523 -2.3069", "O 1.0434 1.4936 -3.9266", "O 4.2612 3.8110 -1.3780", "O -1.0434 3.8110 -3.9266", "O 6.3480 1.4936 -1.3780", "O 1.0434 9.1156 -1.3780", "O 4.2612 -3.8110 -3.9266", "O -1.0434 6.7981 -1.3780", "O 6.3480 -1.4936 -3.9266", "O 1.3780 6.3480 -3.8110", "O 3.9266 -1.0434 -1.4936", "O 1.3780 4.2612 -1.4936", "O 3.9266 1.0434 -3.8110", "O 3.9266 6.3480 3.8110", "O 1.3780 -1.0434 -9.1156", "O 3.9266 4.2612 1.4936", "O 1.3780 1.0434 -6.7981", "O 1.4936 6.6826 1.0434", "O 3.8110 -1.3780 -6.3480", "O 3.8110 6.6826 -1.0434", "O 1.4936 -1.3780 -4.2612", "O 3.8110 3.9266 -4.2612", "O 1.4936 1.3780 -1.0434", "O 1.4936 3.9266 -6.3480", "O 3.8110 1.3780 1.0434"], "static_permittivity_in_r2SCAN_xx_yy_zz": [12.8, 12.8, 12.8], "supercells": {"small": {"atoms": 80, "nearest_image_Å": 10.6}, "main": {"atoms": 160, "nearest_image_Å": 15, "matrix": [[-1, 1, 0], [0, -1, 1], [1, 2, 1]], "k_point": [-0.02, -0.23, -0.25]}, "large": {"atoms": 320, "nearest_image_Å": 18.4}}}, "notes_on_the_results": {"notes_with_values_in_HSE06_unless_they_name_another_method": ["Ca_Y–N_O(+5) has more of the host's atoms off their sites than at -2, so its further carriers may be held by the rearranged host as much as by the defect.", "Ca_Y–N_O(+5) moves, in r²SCAN, by -0.25 eV in the large cell, so its energy isn't converged with the size.", "Ca_Y–N_O(+5) has a charge correction of 2.7 eV, so its energy is less sure.", "Ca_Y(+1) has a state in which atoms of the host have joined or left their sites to take the further holes, which isn't counted. It would lie under the less positive charges for a Fermi level below 0.87 eV. The state that is given lies 0.76 eV above it.", "In HSE06 the host traps a hole by itself, 0.13 eV from the band's edge, so a further one that a defect holds no more than 0.05 eV deeper isn't counted."]}, "run_times": ["search of many r²SCAN relaxations, four at a time, in the small cell, 15 runs (80 atoms): 492 to 2,985 s each on 16 vCPUs (AMD EPYC).", "r²SCAN relaxation, in the main cell, 80 runs: 56 to 432 s each on 8 vCPUs (AMD EPYC, Intel Xeon).", "HSE06 band edges, in the primitive cell (40 atoms): 18 s on 32 vCPUs (AMD EPYC).", "r²SCAN band edges, in the primitive cell, 2 runs (40 atoms): 7 to 10 s each on 32 vCPUs (AMD EPYC).", "HSE06 relaxation, in the main cell, 37 runs: 6 to 49 s each on one H100.", "r²SCAN relaxation, in the large cell, 7 runs: 5 to 15 s each on one H100.", "PBE0 relaxation, in the main cell, 7 runs: 7 to 17 s each on one H100.", "PBE0 band edges, in the primitive cell (40 atoms): 13 s on 32 vCPUs (AMD EPYC)."]}